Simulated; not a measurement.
{"formula": "CaAgF6", "space_group": "C2/m", "property": "relaxed structure and formation energy", "method": {"name": "r²SCAN", "program": "dft", "known_error": "On oxides and halides in our tests, it missed measured formation enthalpies by 0.07 eV per atom and volumes by 1% on average. Its competing phases and elements may have used any of our builds. Put on one zero, their energies agreed within 0.13 meV per atom in nine of ten, but about one magnetic run in fifty ended in another state."}, "notes": ["The hull is built from a list of measured and predicted phases of these elements, in the same method. Most of those were relaxed by a learned potential and then loosely by DFT, which in a few left the potential's cell as it was.", "In our tests the cohesive energies of 22 transition metals missed by 0.4 eV per atom on average, and a compound carries its elements' errors in proportion.", "A label such as F1 counts that element's sites, in the structure's order.", "The formation energy is relative to fcc Ag, fcc Ca and F₂ molecules.", "Our list of phases has no other structure of this formula, so none was compared.", "Its gap is called direct or indirect in the zone of the magnetic cell, which is twice as large as the crystal's primitive cell and folds its bands.", "r²SCAN can choose the wrong magnetic order, or give one to a crystal that really has none."], "caution": "Some of these results are doubtful; see the notes after them.", "structure": {"cell": {"a": 6.376, "b": 6.102, "c": 5.697, "beta": 110.81}, "sites": [["Ag", "2a", 0, 0, 0], ["Ca", "2d", 0, 0.5, 0.5], ["F", "4i", 0.3045, 0, 0.031], ["F", "8j", 0.1107, 0.2072, 0.2983]], "relaxed_in": "r²SCAN", "before_relaxation": {"source": "a calculated one from the Alexandria database", "space_group": "C2/m", "cell": {"a": 6.402, "b": 6.499, "c": 5.459, "beta": 109.26}, "sites": [["Ag", "2a", 0, 0, 0], ["Ca", "2d", 0, 0.5, 0.5], ["F", "4i", 0.3116, 0, 0.0245], ["F", "8j", 0.1194, 0.199, 0.3123]]}}, "values": {"formation_energy_eV_per_atom": -2.156, "energy_above_hull_meV_per_atom": 49, "cohesive_energy_eV_per_atom": 3.43, "band_gap_eV": 0.63, "gap_is_direct": false, "least_direct_gap_eV": 0.73, "density_g_per_cm3": 4.2, "volume_Å3_per_atom": 12.95, "magnetic_order": "antiferromagnetic", "kind_of_order_is_decided_in_this_method": true, "net_moment_μB_per_formula_unit": 0.0, "dimensions_of_bonding": 3, "is_polar": false, "nearest_neighbours_Å": {"Ag–F": 1.89, "Ca–F": 2.36}, "neighbours": {"Ag": "6 F (2 at 1.89 and 4 at 2.03 Å) [AgF₆ octahedron, angles 77 to 103°]", "Ca": "10 F (4 at 2.36, 2 at 2.52 and 4 at 2.66 Å)", "F1": "1 Ag at 1.89 Å and 1 Ca at 2.52 Å", "F2": "1 Ag at 2.03 Å and 2 Ca at 2.36 and 2.66 Å"}, "shortest_distances_of_other_pairs_Å": {"Ag–Ca": 3.44}, "lowest_mixture_of_other_formulas": [{"formula": "CaAg2F8", "space_group": "P4/mcc", "share_of_atoms": 0.688, "formation_energy_eV_per_atom": -2.041, "structure_is_by_analogy": true}, {"formula": "CaF2", "space_group": "Fm-3m", "share_of_atoms": 0.188, "formation_energy_eV_per_atom": -4.245, "structure_is_from": "the Materials Project"}, {"formula": "F2", "space_group": "C2/c", "share_of_atoms": 0.125, "formation_energy_eV_per_atom": -0.048, "structure_is_from": "the Materials Project"}], "energy_above_that_mixture_meV_per_atom": 49}, "notes_on_the_results": {"notes": ["DFT reaches this structure both by itself and after a learned potential has taken the relaxation's first steps. No distortion of lower symmetry was looked for, except any that an order of spins or orbitals brings, so the crystal may be unstable against one.", "Through its 6 F, Ag shares faces with 2 Ca, and corners with 4 Ca. Through its 10 F, Ca shares faces with 2 Ag, edges with 4 Ca, and corners with 4 Ag.", "Without a U, the gap in r²SCAN of a compound with moments on an open d shell can be several times too narrow."]}, "run_times": {"relaxation_and_ground_state": ["The learned potential PET-MAD, first guess at the structure, which DFT may not use (8 atoms): 12 s on 4 vCPUs (Intel Xeon).", "r²SCAN single point, 11 runs: from 12 s (8 atoms, 128 k-points, spin-polarised, light settings) to 48 s (8 atoms, 360 k-points, spin-polarised) on 4 vCPUs (Intel Xeon), summing to 4.0 min.", "r²SCAN single point, 4 runs (spin-polarised): from 4 s (16 atoms, 64 k-points, light settings) to 14 s (32 atoms, 32 k-points, light settings) on 16 vCPUs, summing to 29 s.", "r²SCAN relaxation, 3 runs (8 atoms, spin-polarised): from 3 s (100 k-points, 2 steps) to 25 s (360 k-points, 10 steps) on 16 vCPUs (AMD EPYC), summing to 37 s.", "r²SCAN single point with band energies, 3 runs (16 atoms, 180 k-points, spin-polarised): from 9 s (bands at 15 k-points) to 12 s (bands at 29 k-points) on 16 vCPUs (AMD EPYC), summing to 33 s.", "Together these used 43 vCPU-minutes."]}}